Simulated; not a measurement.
{"formula": "KAlSiO4", "space_group": "P31c", "property": "large polarons", "method": {"name": "r²SCAN, by Fröhlich's model and Feynman's solution of it, from the band masses, the Born charges and the vibrations at Γ", "program": "dft", "known_error": "In our tests on six simple semiconductors and halides, the electrons' coupling lay within 20% of the value that follows from measurements in five (listed by Devreese, arXiv:cond-mat/0004497) and was half of it in CuCl (whose measured phonon we took from memory), and holes, edges of d or f bands and compounds of Pb, Bi or Po weren't tested."}, "notes": ["Masses are in electron masses, at the polar phonons' energy from each band edge, and α is the Fröhlich coupling. The model leaves out short-range forces, which can trap a carrier whatever its α.", "The remaining notes are on the crystal's structure and ground state.", "The gap in r²SCAN is typically 20 to 30% too narrow, by our tests."], "caution": "Some of these results are doubtful; see the notes after them.", "structure": {"cell": {"a": 5.147, "c": 8.774}, "sites": [["K", "2a", 0, 0, 0], ["Al", "2b", "1/3", "2/3", 0.1929], ["Si", "2b", "1/3", "2/3", 0.8107], ["O", "2b", "1/3", "2/3", 0.9951], ["O", "6c", 0.0149, 0.3909, 0.7526]], "relaxed_in": "r²SCAN", "starting_structure": "a measured one from the Crystallography Open Database"}, "values": {"electron_frohlich_coupling": null, "electron_polaron_binding_meV": null, "electron_polaron_mass_m_e": null, "hole_frohlich_coupling": null, "hole_polaron_binding_meV": null, "hole_polaron_mass_m_e": null, "mean_longitudinal_polar_phonon_meV": null}, "ground_state": {"method": "r²SCAN", "program": "dft", "energy_above_hull_meV_per_atom": 0, "magnetic_order": "none"}, "notes_on_the_results": {"notes": ["A polar vibration is so soft that the coupling depends on small errors in the forces. The lowest polar one lies at 18 cm⁻¹, and its kinetic energy is 99% O. Adding (2.5 meV)² to the square of each vibration's energy changes the coupling by more than our limit of 8%.", "ε∞ is 2.36 and ε₀ is too large to be sure of, and 1/ε∞ − 1/ε₀, as a mean over directions, is 0.274. The longitudinal polar modes that screen most lie between 16 and 138 meV. One mean stands for them only roughly. Of all this, only ε∞ counts as a value.", "Electrons, at Γ: the conductivity mass is 0.50, and α uses ⟨√m⟩² = 0.50. Summed over the polar modes, α is 4.20, and with a mean phonon of 41 meV the length √(ħ/2mω) is 13.7 Å. The polaron is bound by 181 meV, and its mass is 1.4. None of these numbers for the electrons counts as a value, since they rest on that soft vibration.", "Holes, at Γ: the conductivity mass is 2.4, and α uses ⟨√m⟩² = 2.6, over 2 bands. Summed over the polar modes, α is 9.69, and with a mean phonon of 40 meV the length √(ħ/2mω) is 6.1 Å. The polaron is bound by 511 meV, and its mass is 730. With the band's anisotropy, the coupling is taken to add to the polaron's mass as α = 12.16 would in a round band. The bands' mixing, which is left out, would make the polaron heavier. By direction and band, the masses run from about 1.1 to 10 or more, so one mass stands for them only roughly. The polaron's binding and mass are unsure, since so strongly coupled a carrier may well trap itself and hop, which a large polaron's model doesn't describe. None of these numbers for the holes counts as a value, since they rest on that soft vibration.", "The lowest vibration at Γ, at 18 cm⁻¹, is too near zero to tell whether the crystal would distort.", "The stiffness against its softest strain is too small, or too uncertain, to tell whether the structure is mechanically stable."]}, "run_times": {"this_property": ["r²SCAN DFPT Γ-point phonons, permittivity and Born charges with their ground state (14 atoms, 48 k-points, further k-points of its own for the field's response): 20 s on 16 vCPUs (AMD EPYC).", "r²SCAN single point with band energies (14 atoms, 48 k-points, bands at 56 k-points): 18 s on 4 vCPUs (AMD EPYC).", "Together these used 6.5 vCPU-minutes."]}}